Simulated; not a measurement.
{"formula": "KNaGa2I4", "space_group": "P2/m", "property": "spin–orbit splittings at the band edges", "method": {"name": "r²SCAN with spin–orbit coupling", "program": "dft", "known_error": "In our tests on 11 semiconductors with no atom heavier than tellurium, r²SCAN's split-off energies were typically 5% under the measured ones (in Carrier and Wei, arXiv:cond-mat/0403409), while its gaps are usually too narrow, and its spin splittings have had only one test against measurement (Sakano et al., arXiv:1205.3005)."}, "notes": ["The bands, and so the gap, were made self-consistent with spin–orbit coupling, with no atom moved.", "The crystal has an inversion, which with time reversal keeps every level twofold, so no band's spins are split.", "Coordinates of k are in the reciprocal axes of the conventional cell.", "The remaining notes are on the crystal's structure and ground state.", "The gap of a halide in r²SCAN+rVV10 is typically 25 to 35% too narrow, by our tests."], "structure": {"cell": {"a": 8.139, "b": 4.682, "c": 8.153, "beta": 109.28}, "sites": [["K", "1a", 0, 0, 0], ["Na", "1f", 0, 0.5, 0.5], ["Ga", "1e", 0.5, 0.5, 0], ["Ga", "1g", 0.5, 0, 0.5], ["I", "2m", 0.2501, 0, 0.7391], ["I", "2n", 0.2582, 0.5, 0.2642]], "relaxed_in": "r²SCAN+rVV10", "starting_structure": "a calculated one from the Alexandria database"}, "values": {"r²SCAN_gap_without_the_coupling_eV": 2.8, "r²SCAN_gap_with_the_coupling_eV": 2.72, "valence_top_at": "zone-boundary point k = (0.5, 0, 0)", "conduction_bottom_at": "zone-boundary point k = (0.5, 0, 0)", "valence_spin_splitting_meV": 0, "valence_spin_splitting_coefficient_α_eV_Å": 0, "conduction_spin_splitting_meV": 0, "conduction_spin_splitting_coefficient_α_eV_Å": 0}, "ground_state": {"method": "r²SCAN+rVV10", "program": "dft", "energy_above_hull_meV_per_atom": 117, "magnetic_order": "none"}, "notes_on_the_results": {"notes": ["Without the coupling, neither edge is a threefold level that lies clear of the other bands, so no split-off energy is given."]}, "run_times": {"this_property": ["r²SCAN single point, 2 runs (8 atoms): 7 s (32 k-points) and 22 s (120 k-points) on 4 vCPUs (Intel Xeon).", "r²SCAN single point with band energies (8 atoms, 32 k-points, bands at 98 k-points): 12 s on 16 vCPUs (Intel Xeon).", "r²SCAN single point with band energies, 2 runs (8 atoms, 32 k-points): 13 s (bands at 15 k-points) and 19 s (bands at 43 k-points) on 4 vCPUs (Intel Xeon).", "r²SCAN+SOC single point with band energies (8 atoms, 32 k-points, with a search for the band edges over many further k-points): 14 s on 16 vCPUs (Intel Xeon).", "Together these used 11 vCPU-minutes."]}}